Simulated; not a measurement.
{"formula": "Dy(IO3)3", "space_group": "P2_1/c", "property": "refractive index and optical absorption", "method": {"name": "r²SCAN by independent particles, moved to HSE06's gap, without excitons, local fields, phonons or spin–orbit coupling", "program": "our DFT code", "known_error": "We have no test with 4f electrons held in the core, and in our tests on 54 other crystals with direct gaps over 1.2 eV, it missed the refractive index measured below the gap by 3% on average."}, "notes": ["Local fields, which are strong in a molecule or a molecular ion, would lower the index most along its bonds, and can halve the birefringence. If p, d or f levels of I form a band edge, spin–orbit coupling mixes them, which can brighten a weak or forbidden transition, though not one that parity forbids. The 4f electrons of Dy are held in the core, so every transition from or to them is missing, and the real crystal can absorb light below these onsets.", "Coordinates of k are in the reciprocal axes of the conventional cell.", "The remaining notes are on the crystal's structure and ground state.", "Dy is calculated as trivalent, with its 4f electrons held in the core, so their moment and levels are left out. Its PAW file is pslibrary's, regenerated with an added f projector that was set by agreement with VASP.", "The gap in r²SCAN is usually too narrow, but the 4f levels that are left out, above all Pr's and Tb's, can really lie inside a wide gap, and make the real one narrower still.", "The ground state's values with spin–orbit coupling are our DFT code's without it, plus the changes that VASP finds in r²SCAN, since our DFT code can't add it with our PAW files that hold 4f electrons in the core."], "values": {"refractive_index_at_long_wavelengths": 1.97, "electronic_permittivity": 3.9, "refractive_index_at_589_nm": 2.02, "refractive_index_at_589_nm_by_polarisation": {"along b": 1.97, "at 40° from c": 2.02, "at 49° from a": 2.07}, "birefringence_at_long_wavelengths": 0.096, "birefringence_at_589_nm": 0.105, "abbe_number": 29, "onset_of_direct_absorption_at_1_per_μm_eV": 4.98, "onset_above_band_gap_eV": 0.07, "onset_of_direct_absorption_at_10_per_μm_eV": 5.22, "direct_absorption_at_589_nm_per_μm": 0, "efficiency_of_an_ideal_solar_cell_0.5_μm_thick_by_direct_absorption_percent": 0.0}, "structure": {"cell": {"a": 7.072, "b": 8.544, "c": 13.354, "beta": 99.3}, "sites": [["Dy", "4e", 0.17, 0.2426, 0.1452], ["I", "4e", 0.1641, 0.704, 0.1107], ["I", "4e", 0.2683, 0.025, 0.8894], ["I", "4e", 0.3298, 0.5448, 0.8558], ["O", "4e", 0.0206, 0.5268, 0.3893], ["O", "4e", 0.0313, 0.167, 0.4915], ["O", "4e", 0.1503, 0.6971, 0.8233], ["O", "4e", 0.1489, 0.5236, 0.1807], ["O", "4e", 0.2217, 0.2119, 0.8234], ["O", "4e", 0.3221, 0.0847, 0.0201], ["O", "4e", 0.3369, 0.0307, 0.2296], ["O", "4e", 0.3664, 0.6633, 0.0474], ["O", "4e", 0.4675, 0.1716, 0.6399]], "relaxed_in": "r²SCAN", "starting_structure": "a calculated one from the Materials Project"}, "ground_state": {"method": "r²SCAN", "program": "our DFT code", "energy_above_hull_meV_per_atom": 0, "magnetic_order_without_4f_moments": "none"}, "notes_on_the_results": {"notes": ["Every transition is moved up by 0.92 eV, which makes the least direct gap 4.96 eV, as in HSE06. The band gap in HSE06 is 4.90 eV, and without phonons nothing is absorbed between the two.", "The transition across r²SCAN's least direct gap, at a point near k = (0.48, 0.02, −0.12), is weak: its Kane energy 2|p|²/m is 0.12 eV, as a mean over polarisations. The first transition at that point whose mean Kane energy is 1 eV or more lies 0.61 eV higher.", "The polarisations' onsets lie close together: their spread, from where one reaches 1 per μm to where all do, is 0.05 eV.", "Up to 12 eV, the mean ε₂, smoothed by 0.1 eV, has peaks of 5.4 at 6.5 eV and 3.4 at 10.7 eV.", "The onsets share the error of HSE06's gap. In our tests on crystals other than halides to which it gave 4 to 6 eV, HSE06 missed 14 measured band gaps by 0.4 eV on average, nearly always too narrow, and 28 edges of absorption by as much, either way."]}, "run_times": {"this_property": ["Our DFT code, HSE06 single point with band energies (52 atoms, 12 k-points, bands at 8 k-points): 12 min on 32 vCPUs (Intel Xeon).", "Our DFT code, r²SCAN single point with independent-particle optics (52 atoms, 24 k-points, 12-point k-mesh for the optics, 417 bands, k·p interpolation between the k-points): 77 s on 16 vCPUs (AMD EPYC).", "Our DFT code, r²SCAN single point with independent-particle optics (52 atoms, 24 k-points, 1 k-point for the optics, 113 empty bands): 48 s on 16 vCPUs (AMD EPYC).", "Together these used 6.8 vCPU-hours."]}}